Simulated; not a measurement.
{"formula": "VCr2Ge", "space_group": "Ama2", "property": "relaxed structure and formation energy", "method": {"name": "r²SCAN", "program": "dft", "known_error": "On magnetic metals in our tests, it missed measured formation enthalpies by 0.08 eV per atom and volumes by 2% on average. Its competing phases and elements may have used any of our builds. Put on one zero, their energies agreed within 0.13 meV per atom in nine of ten, but about one magnetic run in fifty ended in another state."}, "notes": ["A learned potential took the relaxation's first steps, and DFT finished it. No distortion of lower symmetry was looked for, except any that an order of spins or orbitals brings, so the crystal may be unstable against one.", "The hull is built from a list of measured and predicted phases of these elements, in the same method. Most of those were relaxed by a learned potential and then loosely by DFT, which in a few left the potential's cell as it was.", "In our tests the cohesive energies of 22 transition metals missed by 0.4 eV per atom on average, and a compound carries its elements' errors in proportion.", "The states at the Fermi level are averaged over about 0.1 eV.", "A label such as Cr1 counts that element's sites, in the structure's order.", "The formation energy is relative to bcc V, antiferromagnetic bcc Cr and diamond Ge.", "r²SCAN puts the magnetic metals Cr, Fe and Co too low in energy beside many of their compounds, so one that has been made can seem unstable, most of all where that element is among its competing phases. In our tests, the formation energies of CoSb, Co₂P, Zr₂Co, HfCo₂, FeGe, FeSi and Cr₃Si lay about 0.1 to 0.2 eV per atom above measured ones, but those of Pt's alloys with Cr or Fe (CrPt₃, FePt, FePt₃ and Fe₃Pt) lay about as far below.", "r²SCAN can give a metal moments that are too large, or that the real one lacks, and can choose the wrong order."], "caution": "Some of these results are doubtful; see the notes after them.", "structure": {"cell": {"a": 4.656, "b": 6.594, "c": 6.573}, "sites": [["V", "4b", 0.25, 0.1244, 0], ["Cr", "4a", 0, 0, 0.3728], ["Cr", "4b", 0.25, 0.3743, 0.2498], ["Ge", "4b", 0.25, 0.2473, 0.6245]], "relaxed_in": "r²SCAN", "before_relaxation": {"source": "a calculated one from the Open Quantum Materials Database", "space_group": "Ama2", "cell": {"a": 4.627, "b": 6.534, "c": 6.531}, "sites": [["V", "4b", 0.25, 0.1253, 0], ["Cr", "4a", 0, 0, 0.3748], ["Cr", "4b", 0.25, 0.3749, 0.2498], ["Ge", "4b", 0.25, 0.2495, 0.6248]]}}, "values": {"formation_energy_eV_per_atom": -0.14, "energy_above_hull_meV_per_atom": 39, "cohesive_energy_eV_per_atom": 4.02, "band_gap_eV": 0.0, "states_at_fermi_level_per_eV_per_atom": 0.52, "unenhanced_sommerfeld_coefficient_mJ_per_K2_per_mol_of_atoms": 1.23, "density_g_per_cm3": 7.49, "volume_Å3_per_atom": 12.61, "magnetic_order": "ferrimagnetic", "kind_of_order_is_decided_in_this_method": true, "net_moment_μB_per_formula_unit": 0.32, "dimensions_of_bonding": 3, "is_polar": true, "nearest_neighbours_Å": {"Cr–Cr": 2.33, "V–Cr": 2.33, "Cr–Ge": 2.59}, "neighbours": {"V": "8 Cr (2 at 2.33 and 6 at 2.83 to 2.86 Å), 4 Ge (1 at 2.60, 2 at 2.61 and 1 at 2.62 Å) and 2 V at 2.85 Å", "Cr1": "6 Cr (2 at 2.33, 2 at 2.85 and 2 at 2.86 Å), 4 Ge (2 at 2.60 and 2 at 2.61 Å) and 4 V (2 at 2.83 and 2 at 2.86 Å)", "Cr2": "4 V (2 at 2.33 and 2 at 2.85 Å), 4 Ge (1 at 2.59 and 3 at 2.60 Å) and 6 Cr (2 at 2.85 and 4 at 2.86 Å)", "Ge": "8 Cr (1 at 2.59, 5 at 2.60 and 2 at 2.61 Å) and 4 V (1 at 2.60, 2 at 2.61 and 1 at 2.62 Å) [icosahedron]"}, "lowest_mixture_of_other_formulas": [{"formula": "V5Ge3", "space_group": "I4/mcm", "share_of_atoms": 0.4, "formation_energy_eV_per_atom": -0.422, "structure_is_from": "the Materials Project"}, {"formula": "Cr", "share_of_atoms": 0.333}, {"formula": "Cr5Ge3", "space_group": "I4/mcm", "share_of_atoms": 0.267, "formation_energy_eV_per_atom": -0.012, "structure_is_from": "the Materials Project"}], "energy_above_that_mixture_meV_per_atom": 32}, "notes_on_the_results": {"notes": ["The crystal lies 39 meV per atom above another structure of this formula, one built by analogy with a form of Mn₂VGe, in space group Fm-3m. That structure has a formation energy of −0.179 eV per atom and 13.0 Å³ per atom, and is listed with 4 atoms in its primitive cell. On its own mesh of k-points, that structure's gap is zero in r²SCAN.", "The relaxed crystal is itself among the listed phases, one from OQMD.", "In its magnetic order, a distortion shifts atoms by up to 0.02 Å, which is averaged out in the structure that is given."]}, "run_times": {"relaxation_and_ground_state": ["The learned potential PET-OMat, first guess at the structure, which DFT may not use (8 atoms): 13 s on 4 vCPUs (AMD EPYC).", "r²SCAN single point, 2 runs (8 atoms, spin-polarised): 58 s (96 k-points) and 6.5 min (384 k-points, light settings) on 4 vCPUs (AMD EPYC).", "r²SCAN single point (8 atoms, 432 k-points, spin-polarised, light settings): 50 s on 16 vCPUs (AMD EPYC).", "r²SCAN relaxation, 4 runs (spin-polarised): from 22 s (8 atoms, 360 k-points, 6 steps) to 83 s (16 atoms, 200 k-points, 9 steps) on 16 vCPUs (AMD EPYC), summing to 3.4 min.", "r²SCAN single point, 8 runs (8 atoms, light settings): from 19 s (432 k-points) to 45 s (384 k-points, spin-polarised) on 4 vCPUs (AMD EPYC), summing to 4.3 min.", "r²SCAN single point, 25 runs (spin-polarised): from 14 s (8 atoms, 432 k-points, light settings) to 56 s (8 atoms, 864 k-points) on 16 vCPUs (AMD EPYC), summing to 10 min.", "r²SCAN single point with band energies (16 atoms, 448 k-points, bands at 206 k-points, spin-polarised): 2.2 min on 16 vCPUs (AMD EPYC).", "Together these used 5.2 vCPU-hours."]}}